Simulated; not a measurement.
{"step": "Al(CH3CH(CH2)CH3)2Br* → Al(CH3CH(CH2)CH3)2* + Br*", "abbreviations": {"CH3CH(CH2)CH3": "isobutyl, C4H9"}, "face": "Al₃Ta(110)", "about": "Part of a network of reactions for the thermal atomic layer deposition of Al3Ta on itself. The slab was cut from the crystal at rev-vdW-DF2's lattice (a = 3.846, c = 8.550 Å), and is 8.1 Å thick, with its lowest 57% of atoms held and Al outermost. In rev-vdW-DF2 it had the lowest surface energy of 23 endings of 9 low-index faces that aren't polar, each in its smallest cell, at chemical potentials midway between those of the film's equilibria with its two neighbouring solids. In rev-vdW-DF2's tests of this slab with Cl, CO and an adatom, a finer k-mesh than the energies' moved an energy of adsorption by up to 0.01 eV (0.7%), a wider cell (where the site was the same) by 0.01 eV (0.6%), and more held layers by 0.04 eV (2.3%), where the percentages are of those energies' mean size.", "method": "Plane-wave PAW DFT in our DFT code. rev-vdW-DF2 made the structures and vibrations, from starts that learned potentials proposed, and r²SCAN+rVV10, optB88-vdW and RPBE are single points on those structures. optB88-vdW is close kin to rev-vdW-DF2, so their agreement shows little, and RPBE has no dispersion, so it binds large fragments too weakly. A star marks what is adsorbed. Each fragment is alone in its cell on a clean face, where a film that grows is crowded and rough. Energies are electronic, with no zero-point energy unless they say so. The slab is Al88Ta24, with its lowest 64 atoms held, in a cell of 1.86 nm² by 27.5 Å, with a dipole correction. Its k-mesh is 2×2 shifted for structures and 3×3 shifted for energies, which are extrapolated from a Gaussian smearing of 0.2 eV. Each energy had a search for lower electronic states. rev-vdW-DF2's also tested for a magnet, and the other methods have spin only where it found one. Wavenumbers are with the slab held still, so by the reduced mass the stretch of a bond to one of its atoms is too low, by up to about half where that atom is much the lighter. Reactants and products are each at their lowest found, and apart, from runs that aren't among those timed here. Free molecules and solids were relaxed in rev-vdW-DF2 too, in cells and meshes of their own, and each method has one cutoff for them and the slab. Atoms count as bonded within 1.22 times the sum of their covalent radii plus 0.1 Å, and hollows of different stacking aren't told apart.", "search": "The learned potential PET-MAD began 18 scans and 40 guesses with the bonds half made, and refined the lowest, which it also tried at 24 other places. Another learned potential climbed from 32 copies of the lowest tops. DFT tried 4 of the lowest paths, and a lower one may exist. Moves between sites and conformers are taken to be faster than the step. One calculator jumped between all these structures, which is the likely cause of any warning on its trajectory's energy.", "known_errors": ["Against 15 barriers of small molecules on Ru, Rh, Ir and NiAl, derived from measurements (three are those of functionals that match molecular beams, one of them RPBE), the mean absolute error was 0.41 eV (46% of the mean size) in rev-vdW-DF2, 0.50 (55%) in r²SCAN+rVV10, 0.35 (39%) in optB88-vdW and 0.16 (18%) in RPBE. On average rev-vdW-DF2 put the 7 from the gas 0.56 eV (77%) too low, the 5 splittings on the surface 0.29 eV (31%) too low and the 3 recombinations 0.28 eV (22%) too high. In rev-vdW-DF2, 29 differences between them of over 0.2 eV (0.87 on average) were 58% off, and 86% had the right sign. So rev-vdW-DF2 missed our pass mark (0.2 eV and 25%, with differences under 50% off and 85% right in sign). RPBE met it. Trends between faces are barely tested. No measured case had a halogen, a precursor or a large ligand, or was on Mo or a silicide.", "In all 26 whole reactions that were checked against tabulated enthalpies (of metal halides, carbonyls and RuO₄), all four methods put the way from the gaseous precursor to the film too far uphill, by a mean 1.6 to 1.9 eV a molecule (47% to 57% of the mean size). Their spread doesn't show this error, and how it's shared among the steps is unknown.", "A random 162 steps were searched again on PET-MAD alone, about three times as hard and from another seed. In rev-vdW-DF2 its top was over 0.1 eV lower (about 14% of a typical barrier) in 24, and that much higher in 11. Only 10 of the lower ones were converged saddles that lead to the products, and those were at most 0.5 eV lower.", "As a test of the program alone, VASP made r²SCAN+rVV10 single points on the same structures for 1099 steps of smaller fragments without spin. Its barriers differed from our DFT code's by a mean 0.004 eV (0.6% of their mean size), and by at most 0.03."], "outcome": "The top is a saddle that was converged on DFT's forces, with a negative curvature along its mode. DFT relaxations from its two sides gave the structures before and after it. Those could stop at 0.05 eV/Å, so either may be a shelf and no true minimum.", "top_above_the_reactants_eV": {"rev-vdW-DF2": 0.28, "r²SCAN+rVV10": 0.33, "optB88-vdW": 0.28, "RPBE": 0.13, "range": "0.20 eV, 78% of their mean size (0.05 eV without RPBE)"}, "top_above_the_free_molecule_eV": {"rev-vdW-DF2": -1.46, "r²SCAN+rVV10": -1.55, "optB88-vdW": -1.49, "RPBE": -0.07, "range": "1.48 eV, 130% of their mean size (0.09 eV without RPBE)", "signs": "agree"}, "reaction_energy_eV": {"rev-vdW-DF2": 0.25, "r²SCAN+rVV10": 0.35, "optB88-vdW": 0.23, "RPBE": 0.14, "range": "0.21 eV, 87% of their mean size (0.12 eV without RPBE)", "signs": "agree"}, "rates": {"about": "By transition-state theory, at kT/h over the highest in free energy of the top and the two sides, with no tunnelling, diffusion or count of equivalent paths. Where two fragments meet, a constant is per site, and is to be multiplied by both coverages. The adsorbate's atoms vibrate harmonically on a rigid slab, with imaginary modes and those under 50 cm⁻¹ raised to that, which understates the entropy of what is loosely bound.", "°C": [200, 300, 400], "forward": {"rev-vdW-DF2_zero_point_change_to_the_top_eV": -0.03, "rev-vdW-DF2_prefactor_over_the_top_at_300_°C_per_s": "6.0e+12", "log10_rate_constant_per_s": {"rev-vdW-DF2": [10.1, 10.6, 10.9], "r²SCAN+rVV10": [9.6, 10.1, 10.6], "optB88-vdW": [10.1, 10.6, 10.9], "RPBE": [11.7, 11.9, 12.0], "range": [2.1, 1.8, 1.4], "range_without_RPBE": [0.5, 0.5, 0.3]}}, "backward": {"rev-vdW-DF2_zero_point_change_to_the_top_eV": 0.0, "rev-vdW-DF2_prefactor_over_the_top_at_300_°C_per_s": "5.0e+11", "log10_rate_constant_per_s": {"rev-vdW-DF2": [11.3, 11.4, 11.4], "r²SCAN+rVV10": [11.9, 11.8, 11.8], "optB88-vdW": [11.2, 11.3, 11.3], "RPBE": [11.8, 11.7, 11.7], "range": [0.7, 0.5, 0.5], "range_without_RPBE": [0.7, 0.5, 0.5]}}, "from_the_gas": {"about": "Of an ideal gas that is trapped at every collision, and then either leaves or takes this step, on 15 sites a nm².", "collisions_per_site_and_s_at_10_Pa": [5400.0, 4900.0, 4600.0], "log10_chance_per_collision": {"rev-vdW-DF2": [0.0, 0.0, 0.0], "r²SCAN+rVV10": [0.0, 0.0, 0.0], "optB88-vdW": [0.0, 0.0, 0.0], "RPBE": [-5.9, -5.9, -5.9], "range": [5.9, 5.9, 5.9], "range_without_RPBE": [0.0, 0.0, 0.0]}}}, "in_rev-vdW-DF2": {"apart": {"Al(CH3CH(CH2)CH3)2Br*": "Al to 3 Al and 1 Ta; Br to 1 Al; C to 1 Al", "Al(CH3CH(CH2)CH3)2*": "Al to 3 Al and 1 Ta", "Br*": "Br to 2 Al"}, "along_the_path": {"before": {"eV_against_the_top_on_the_structures_mesh": -0.23, "parting_Al1–Br2_Å": 2.62, "bonded": "Al to 3 Al and 1 Ta; Br to 1 Al; C to 1 Al"}, "top": {"eV_against_the_top_on_the_structures_mesh": 0.0, "parting_Al1–Br2_Å": 5.46, "bonded": "Al to 3 Al and 1 Ta; Br to 1 Al; C to 1 Al"}, "after": {"eV_against_the_top_on_the_structures_mesh": -0.04, "parting_Al1–Br2_Å": 5.95, "bonded": "Al to 3 Al and 1 Ta; Br to 2 Al; C to 1 Al"}}, "at_the_top": {"bonds_to_the_slab_Å": {"Al1–Al(s)": [2.62, 2.85, 3.15], "Al1–Ta(s)": [2.69], "Br2–Al(s)": [2.42], "C16–Al(s)": [2.26]}, "own_bonds_Å": {"Al1–C3": 2.0, "C3–C6": 1.53, "C6–C8": 1.53, "C6–C12": 1.53, "Al1–C16": 2.19, "C16–C19": 1.55, "C19–C21": 1.53, "C19–C25": 1.53}, "bader_charge_e": -1.1, "bader_charges_e": {"Al1": 1.29, "Br2": -0.79, "C3": -0.66, "C6": 0.07, "C8": 0.01, "C12": 0.03, "C16": -0.86, "C19": 0.08, "C21": 0.01, "C25": 0.03}, "work_function_eV": {"clean": 4.01, "with_it": 3.96}, "d_band_centre_of_the_bonded_atoms_when_clean_eV": 0.47, "largest_move_of_a_slab_atom_Å": 0.2, "wavenumbers_cm-1": "17i 39 41 44 53 54 73 87 91 112 131 147 153 171 213 228 235 240 256 268 304 351 367 380 392 429 499 510 611 654 798 804 879 899 923 931 939 942 976 989 1039 1042 1138 1142 1153 1155 1174 1181 1256 1282 1295 1309 1345 1345 1359 1363 1368 1384 1417 1422 1430 1434 1443 1445 1446 1449 2639 2833 2874 2886 2889 2892 2911 2927 2928 2954 2958 2971 2993 2993 2997 2998 3001 3002", "structure_Å": "Al1 0.00 0.00 1.45; Br2 -5.30 0.82 2.47; C3 0.25 -1.20 3.03; H4 0.22 -0.63 3.97; H5 1.28 -1.59 2.94; C6 -0.74 -2.37 3.13; H7 -0.83 -2.87 2.13; C8 -2.14 -1.89 3.50; H9 -2.52 -1.12 2.80; H10 -2.87 -2.72 3.51; H11 -2.14 -1.43 4.50; C12 -0.25 -3.46 4.09; H13 -0.96 -4.30 4.12; H14 -0.15 -3.06 5.11; H15 0.73 -3.85 3.77; C16 -0.11 1.97 2.39; H17 -0.48 3.00 2.25; H18 -1.01 1.50 2.86; C19 1.06 2.04 3.40; H20 1.63 1.09 3.38; C21 2.04 3.16 3.03; H22 2.47 3.00 2.03; H23 1.53 4.14 3.03; H24 2.87 3.20 3.75; C25 0.53 2.24 4.83; H26 -0.02 3.19 4.91; H27 1.36 2.26 5.56; H28 -0.16 1.43 5.12; Ta(s) -0.08 -0.32 -1.22; Al(s) 0.17 2.29 0.18; Al(s) -2.51 -1.17 -0.05; Al(s) 2.38 0.53 -0.03; Al(s) -4.61 0.53 0.17"}}, "notes": ["Whatever has over nine atoms other than H is in a wider cell than the rest. Each energy is taken against its own cell's clean slab.", "No barrier was sought between the gas and its adsorbed state."], "run_times": ["a search for a fragment's poses with the learned potential PET-MAD (140 atoms): 1,330 s on 16 vCPUs (AMD EPYC).", "a search for a step's saddles with the learned potential PET-MAD (140 atoms): 1,429 s on 16 vCPUs (AMD EPYC).", "rev-vdW-DF2 search for a saddle and its ends in our DFT code, with the learned potential PET-MAD choosing the steps, 2 runs (140 atoms): 595 to 2,271 s each on 16 vCPUs (AMD EPYC, Intel Xeon).", "rev-vdW-DF2 relaxation of a slab in our DFT code (112 atoms): 74 s on 16 vCPUs (AMD EPYC).", "rev-vdW-DF2 single point on a slab in our DFT code, with a search for lower electronic states, 3 runs (112 to 140 atoms): 42 to 875 s each on 16 vCPUs (AMD EPYC, Intel Xeon).", "r²SCAN+rVV10 single point on a slab in our DFT code, with a search for lower electronic states, 2 runs (112 to 140 atoms): 257 to 587 s each on 16 vCPUs (AMD EPYC, Intel Xeon).", "optB88-vdW single point on a slab in our DFT code, with a search for lower electronic states, 2 runs (112 to 140 atoms): 103 to 354 s each on 16 vCPUs (AMD EPYC, Intel Xeon).", "RPBE single point on a slab in our DFT code, with a search for lower electronic states, 2 runs (112 to 140 atoms): 89 to 121 s each on 16 vCPUs (Intel Xeon).", "searches for saddles and their ends with a learned potential, and not DFT (140 atoms): 23 s on one shared H100.", "rev-vdW-DF2 force constants of an adsorbate by finite differences in our DFT code, 5 runs (140 atoms): 969 to 2,146 s each on 16 vCPUs (AMD EPYC, Intel Xeon)."]}